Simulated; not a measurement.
{"formula": "SrPd2PtAs", "space_group": "P4/nmm", "property": "electric field gradients and quadrupole couplings", "method": {"name": "r²SCAN", "program": "dft", "known_error": "In our tests on 74 crystals, 83 quadrupole couplings of various elements lay typically 10% from the measured ones, and within 25% four times in five, though small ones can be far off."}, "notes": ["The gradients are for atoms at rest. Vzz is the tensor's principal value of largest size. A coupling is the size of eQVzz/h, for the isotope's tabulated quadrupole moment Q (Stone, IAEA, INDC(NDS)-0833, 2021).", "Spin–orbit coupling is left out, which can move the gradients at and beside Pt. In our tests it moved some heavy elements' by next to nothing, and Bi's in Bi₂Se₃ by over half."], "caution": "Some of these results are doubtful; see the notes after them.", "values": {"sites": {"Sr": {"Vzz_1e21_V_per_m2": 1.59, "asymmetry": 0.0, "isotope": "87Sr", "quadrupole_coupling_size_MHz": 11.8, "highest_NQR_line_MHz": 1.96}, "Pd": {"Vzz_1e21_V_per_m2": null}, "Pt": {"Vzz_1e21_V_per_m2": null}, "As": {"Vzz_1e21_V_per_m2": 1.72, "asymmetry": 0.0, "Vzz_axis": "along c (towards a neighbouring Pt)", "isotope": "75As", "quadrupole_coupling_size_MHz": 13.0, "highest_NQR_line_MHz": 6.48}}}, "structure": {"origin_choice": 2, "cell": {"a": 5.952, "c": 5.526}, "sites": [["Sr", "2a", 0.75, 0.25, 0], ["Pd", "4e", 0, 0, 0.5], ["Pt", "2c", 0.25, 0.25, 0.165], ["As", "2c", 0.25, 0.25, 0.7363]], "relaxed_in": "r²SCAN", "starting_structure": "a calculated one, made by putting other elements into a structure from the Materials Project or the Crystallography Open Database and relaxing it with the learned potential PET-OMat"}, "ground_state": {"method": "r²SCAN", "program": "dft", "energy_above_hull_meV_per_atom": 0, "magnetic_order": "none"}, "notes_on_the_results": {"notes": ["In 10²¹ V/m², Vzz comes out as +3.1 (asymmetry 0.20) at Pd and −15.3 (asymmetry 0.00) at Pt. That isn't given as a value, since it's what is left of large parts that cancel, on which our codes have disagreed.", "By Löwdin's projections, As's p orbital along the axis of Vzz holds 1.18 electrons, and the two across it 1.23 each on average. These counts move charge from anions to cations, so they compare only between sites with like neighbours, and to about 0.03 electron. In our tests an imbalance of under 0.2 electron followed the gradient poorly.", "At Sr, a coarser mesh of k-points may change the gradient by up to a quarter, or by 0.04 × 10²¹ V/m² where it is small."]}, "run_times": {"this_property": ["r²SCAN single point with electric field gradients, 2 runs (10 atoms): 12 s (972 k-points) and 19 s (1,960 k-points) on 16 vCPUs (AMD EPYC).", "r²SCAN single point (10 atoms, 432 k-points): 33 s on 4 vCPUs (AMD EPYC).", "Together these used 10 vCPU-minutes."]}}